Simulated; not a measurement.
{"title": "HF turning OH into H₂O, with a second HF as the proton's relay, on hydroxylated tetragonal SrTiO₃(001), SrO-ended, with 3.3 OH that bridge two Sr and 3.3 lattice OH per nm², with its F going to Ti", "sort": "an anion's removal by an acid", "process": "chemical etching, by neutral molecules or atoms in a vacuum, with no ions, light or solvent", "equation": "*Ti + *OH + HF(g) + HF(g) → *Ti–F + HF(g) + H₂O(g)", "notation": "A star marks an atom that is bound to the rest of the solid, a dot a dangling bond, and (g) one molecule or atom in the gas.", "surface": "hydroxylated tetragonal SrTiO₃(001), SrO-ended, with 3.3 OH that bridge two Sr and 3.3 lattice OH per nm².", "molecules": ["HF, hydrogen fluoride"], "series": [{"series": "A molecule parts over two of the surface's atoms (the etchant: HF; the surface: hydroxylated tetragonal SrTiO₃(001), SrO-ended, with 3.3 OH that bridge two Sr and 3.3 lattice OH per nm²; the atoms to which its halves are drawn: Ti and OH)", "what_changes": "the proton's relay", "here": "HF"}, {"series": "A molecule parts over two of the surface's atoms (the etchant: HF; the proton's relay: HF; the atoms to which its halves are drawn: a cation and OH)", "what_changes": "the surface and its site", "here": "hydroxylated tetragonal SrTiO₃(001), SrO-ended, with 3.3 OH that bridge two Sr and 3.3 lattice OH per nm²; Ti and OH"}], "method": {"slab": "The slab was cut from the bulk crystal, with 5 planes, of which the lowest 2 are held. Water was split on it, at places that were sought with the learned potential PET-MAD and ranked in r²SCAN+rVV10. Its back has the same ending, which is held too. For this record DFT relaxed all but the 52 held atoms of the slab's 120 (Sr₂₄Ti₁₆H₁₆O₆₄), in a periodic cell of 11.00 by 11.00 Å at 90° (1.21 nm²) that is 25 Å high.", "dft": "Plane-wave PAW DFT, with a cutoff of 570 eV (around which the plane waves fade out), a 2×2 mesh of k-points shifted from Γ by 0.5 and 0.5 of a step, Gaussian smearing of 0.01 eV and a dipole correction. Each gas is one molecule in a box, at the same cutoff. Structures were converged on r²SCAN+rVV10's own forces, to 0.03 eV/Å unless a doubt says otherwise, by our optimiser, in which a learned potential only chooses the next point. Each energy is then a single point with a search for lower electronic states, magnetic ones included. The values in HSE06-D3(BJ), rev-vdW-DF2, RPBE and ωB97M-V are such single points on r²SCAN+rVV10's structures, and not those methods' own minima or saddles. RPBE has no dispersion term, so can put a state that dispersion binds, as it does a large adsorbed molecule, far too high.", "search": "Paths were searched with the potential PET-MAD (PET-MAD-S 1.6, learned from r²SCAN without spin), with D3(BJ) added. From 2 choices of reacting atoms it relaxed 240 poses with the bonds half made, tried to climb from 48 of them to saddles, and drove the bonds from 78 other starts, and found 0 paths. The choices were of these sorts: over two atoms that aren't bonded; over two bonded atoms. A path, or another reaction altogether, may exist. Beside those counts, a second search from 40 new starts, with another learned potential, offered DFT no further path. The lowest product was also sought by a second search, from new starts.", "zero_point_terms": "They are harmonic, from the vibrations of 16 atoms at and around the reacting bonds, with all the others held.", "warnings": "The optimiser's points go through the program's interface for dynamics, which can warn of a trajectory's energy whenever the search jumps to an unrelated structure. A real change of electronic state at a given structure shows against its single point, and is then listed as a doubt."}, "known_errors": ["This sort of step hasn't been checked against measurements. Where 17 saddles from the same search were set against experiments, mostly for small molecules on silicon and metals, r²SCAN+rVV10's energy from the gas was off by 0.38 eV on average (70% of their mean size), and too low in 16.", "In a random 44 steps with a whole barrier, a harder search from another seed moved that by a mean 0.04 eV (3%), and lowered no highest saddle by over 0.05 eV, but in two it found only a barrier 0.3 or 0.5 eV (5 or 48%) higher. Of eight with a partial or stray path, it lowered one by 1.05 eV (75% of those barriers' mean). Of 11 with no barrier, it gave a saddle in one. ", "Energies are electronic ones, extrapolated to no smearing, with no zero-point, thermal or entropy terms and no spin–orbit coupling. They hold for this slab and coverage, and the slab's size wasn't varied for this case."], "doubts": ["Some of these results are doubtful; see the notes after them."], "reacting_bonds": {"mechanism_searched": "The molecule's F goes to Ti. Its H goes to OH, which leaves as H₂O. The proton goes by way of a second HF, which takes it and gives up one of its own.", "where_the_product's_search_began": "over two bonded atoms", "bonds_to_form": ["Ti73–F121", "F123–H122", "O106–H124"], "bonds_to_break": ["F121–H122", "F123–H124"], "bonds_free_to_break_or_stay": ["O106–Ti73", "O106–Sr98", "O106–Sr101"]}, "outcome": "No path for this step was found, so the barrier is unknown. The search ended thus: “The search with the potential found no path.” The product is the lowest that a separate search with the potential found, relaxed by DFT.", "values": [{"quantity": "barrier", "definition": "No path was found.", "eV": null}, {"quantity": "reaction energy", "definition": "The energy of the products apart less that of the reactants apart. It's negative where the step releases energy.", "eV": {"r²SCAN+rVV10": -0.31, "HSE06-D3(BJ)": -0.22, "rev-vdW-DF2": -0.3, "RPBE": -0.55, "ωB97M-V": -0.31}, "agreement": "The slab's 4 methods with dispersion agree on the sign, and span 0.09 eV, or 29% of r²SCAN+rVV10's value. RPBE, without dispersion, has the same sign as r²SCAN+rVV10.", "zero_point_term_to_add_eV": {"r²SCAN+rVV10": 0.0}}], "states": {"about": "All of these are r²SCAN+rVV10's, unless a key names another method. An atom's number is its place in the cell, and a bonded neighbour is any atom within about 1.3 times the sum of the covalent radii, which at a saddle can be a mere contact. Stiff vibrations are the harmonic ones above 1300 cm⁻¹, of the atoms around the reacting bonds alone. A slab's gap and edges are those of the whole thin slab at its k-points, surface states and underside included, so they aren't the material's own. Those points omit Γ, so they can overstate even the slab's gap, and serve only to compare states. Where a molecule has no bound empty level, its LUMO is a state of its box. The dipole is the whole cell's, and is positive where its positive end is on top.", "in_order": [{"state": "the surface before the step", "is": "a minimum", "lengths_Å": {"O106–Ti73": 2.09, "O106–Sr98": 2.55, "O106–Sr101": 2.55}, "stiff_vibrations_per_cm": [2689, 2694, 2793], "bonded_neighbours_Å": {"Ti73": "O71 1.92, O59 1.93, O89 1.94, O84 1.94, O81 1.95, O106 2.09", "Sr98": "8 O at 2.53 to 2.93", "Sr101": "8 O at 2.54 to 2.92", "O106": "H112 1.01, Ti73 2.09, Sr101 2.55, Sr98 2.55"}, "bader_charges_e": {"Ti73": 2.34, "Sr98": 1.63, "Sr101": 1.63, "O106": -1.4}, "gap_eV": {"r²SCAN+rVV10": 2.67, "HSE06-D3(BJ)": 3.81}, "band_edges_from_the_vacuum_eV": {"r²SCAN+rVV10": {"highest_filled": -4.85, "lowest_empty": -2.18}, "HSE06-D3(BJ)": {"highest_filled": -5.55, "lowest_empty": -1.74}}, "dipole_e_Å": 0.0}, {"state": "the first arriving gas", "is": "a molecule of HF", "lengths_Å": {"F121–H122": 0.92}, "stiff_vibrations_per_cm": [4095], "bonded_neighbours_Å": {"F121": "H122 0.92", "H122": "F121 0.92"}, "bader_charges_e": {"F121": -0.72, "H122": 0.72}, "homo_lumo_gap_eV": {"r²SCAN+rVV10": 9.73, "HSE06-D3(BJ)": 10.74}}, {"state": "the second arriving gas", "is": "a molecule of HF", "lengths_Å": {"F123–H124": 0.92}, "stiff_vibrations_per_cm": [4095], "bonded_neighbours_Å": {"F123": "H124 0.92", "H124": "F123 0.92"}, "bader_charges_e": {"F123": -0.72, "H124": 0.72}, "homo_lumo_gap_eV": {"r²SCAN+rVV10": 9.73, "HSE06-D3(BJ)": 10.74}}, {"state": "the surface after the step", "is": "a minimum", "lengths_Å": {"Ti73–F121": 2.12}, "stiff_vibrations_per_cm": [2696, 2703], "bonded_neighbours_Å": {"Ti73": "O59 1.87, O71 1.92, O81 1.93, O89 1.94, O84 1.94, F121 2.12", "Sr98": "O92 2.52, O114 2.53, O94 2.54, O77 2.66, O84 2.72, O96 2.82, O71 2.94, F121 2.54", "Sr101": "O91 2.52, O113 2.53, O94 2.54, O79 2.66, O81 2.71, O93 2.83, O71 2.94, F121 2.54", "F121": "Ti73 2.12, Sr98 2.54, Sr101 2.54, Sr104 3.09, Sr100 3.10"}, "bader_charges_e": {"Ti73": 2.33, "Sr98": 1.64, "Sr101": 1.64, "F121": -0.84}, "gap_eV": {"r²SCAN+rVV10": 2.64, "HSE06-D3(BJ)": 3.78}, "band_edges_from_the_vacuum_eV": {"r²SCAN+rVV10": {"highest_filled": -5.12, "lowest_empty": -2.48}, "HSE06-D3(BJ)": {"highest_filled": -5.83, "lowest_empty": -2.04}}, "dipole_e_Å": -0.2, "other_bonds_since_the_reactants": "Sr98–F121, Sr100–F121, Sr101–F121 and Sr104–F121 formed"}, {"state": "the first leaving gas", "is": "a molecule of HF", "lengths_Å": {"F123–H122": 0.92}, "stiff_vibrations_per_cm": [4092], "bonded_neighbours_Å": {"H122": "F123 0.92", "F123": "H122 0.92"}, "bader_charges_e": {"H122": 0.72, "F123": -0.72}, "homo_lumo_gap_eV": {"r²SCAN+rVV10": 9.74, "HSE06-D3(BJ)": 10.74}}, {"state": "the second leaving gas", "is": "a molecule of H₂O", "lengths_Å": {"O106–H124": 0.96}, "stiff_vibrations_per_cm": [1642, 3812, 3913], "bonded_neighbours_Å": {"O106": "H124 0.96, H112 0.96", "H124": "O106 0.96"}, "bader_charges_e": {"O106": -1.14, "H124": 0.57}, "homo_lumo_gap_eV": {"r²SCAN+rVV10": 7.22, "HSE06-D3(BJ)": 7.97}}]}, "structures": {"about": "Positions in Å of the reacting groups and the atoms that hold them, with the vacuum along +z. The minima and saddles are r²SCAN+rVV10's. The slab is periodic in its plane, so two bonded atoms may be printed a cell apart.", "the surface before the step": "O59 2.60 8.41 12.43; O71 4.12 6.89 14.14; Ti73 2.76 8.24 14.35; O81 4.13 9.63 14.43; O84 1.38 6.88 14.42; O89 1.41 9.60 14.63; Sr98 2.79 5.41 16.29; Sr100 2.66 11.05 16.29; Sr101 5.60 8.21 16.29; Sr104 -0.04 8.35 16.29; O106 3.07 7.94 16.39; H112 2.57 8.44 17.11", "the surface after the step": "O59 2.59 8.42 12.43; O71 4.11 6.89 14.12; Ti73 2.76 8.25 14.29; O81 4.12 9.61 14.48; O84 1.40 6.88 14.47; O89 1.41 9.59 14.63; Sr98 2.78 5.41 16.28; Sr100 2.62 10.99 16.37; Sr101 5.60 8.22 16.28; Sr104 0.02 8.39 16.37; F121 3.07 7.93 16.36"}, "notes_on_the_results": {"doubts": ["This slab is the plain cut of the crystal's low-temperature form, and leaves out any reconstruction of the real face. Its octahedra have turned to tilt mainly about an axis in the plane, unlike the bare slab's. Its indices are the cubic cell's."]}, "run_times": ["search for the step's paths with the learned potential PET-MAD and D3(BJ), 2 runs (124 atoms): 16,627 to 16,992 s each on 16 vCPUs (AMD EPYC, Intel Xeon).", "starts for a second search with the learned potential PET-MAD and D3(BJ), 2 runs (124 atoms): 444 to 597 s each on 8 vCPUs (AMD EPYC, Intel Xeon).", "searches for saddles and their ends with a learned potential, and not DFT, 2 runs (124 atoms): 381 to 438 s each on one shared H100.", "r²SCAN+rVV10 relaxation, with the learned potential PET-MAD choosing the steps, 18 runs (119 to 120 atoms): 90 to 444 s each on 16 vCPUs (AMD EPYC, AMD EPYC 9755, Intel Xeon).", "r²SCAN+rVV10 single point, with a search for lower electronic states, 18 runs (119 to 120 atoms): 178 to 810 s each on 16 vCPUs (AMD EPYC, Intel Xeon, Intel Xeon 6975P-C).", "r²SCAN+rVV10 relaxation of a molecule in the DFT code, with the learned potential PET-MAD choosing the steps, 3 runs (2 to 3 atoms): 11 to 30 s each on 8 vCPUs (AMD EPYC, Intel Xeon).", "r²SCAN+rVV10 single point of a molecule in the DFT code, with a search for lower electronic states, 3 runs (2 to 3 atoms): 17 to 27 s each on 8 vCPUs (AMD EPYC, AMD EPYC 9755).", "r²SCAN+rVV10 search for saddles and their ends in the DFT code, with the learned potential PET-MAD choosing the steps (124 atoms): 31,351 s on 16 vCPUs (Intel Xeon).", "search for the lowest product with the learned potential PET-MAD and D3(BJ), 2 runs (122 to 124 atoms): 494 to 510 s each on 16 vCPUs (AMD EPYC).", "first guesses at the step's saddles with the learned potential PET-MAD and D3(BJ) (122 atoms): 512 s on 16 vCPUs (AMD EPYC).", "relaxations with a learned potential, and not DFT (119 atoms): 27 s on one shared H100.", "checks of the proposed structures with the learned potential PET-MAD and D3(BJ) (122 atoms): 51 s on 8 vCPUs (Intel Xeon).", "relaxations with the learned potential PET-MAD and D3(BJ) (119 atoms): 67 s on 8 vCPUs (AMD EPYC).", "rev-vdW-DF2 single point of a molecule in the DFT code, with a search for lower electronic states, 3 runs (2 to 3 atoms): 9 to 17 s each on 8 vCPUs (AMD EPYC, AMD EPYC 9755).", "RPBE single point of a molecule in the DFT code, with a search for lower electronic states, 3 runs (2 to 3 atoms): 6 to 9 s each on 8 vCPUs (AMD EPYC, AMD EPYC 9755).", "HSE06-D3(BJ) single point of a molecule in the DFT code, with a search for lower electronic states, 3 runs (2 to 3 atoms): 12 to 41 s each on 8 vCPUs (AMD EPYC, Intel Xeon).", "ωB97M-V single point of a molecule in the DFT code, with a search for lower electronic states, 3 runs (2 to 3 atoms): 30 to 104 s each on 8 vCPUs (AMD EPYC, Intel Xeon).", "rev-vdW-DF2 single point, with a search for lower electronic states, 4 runs (119 to 120 atoms): 151 to 310 s each on 16 vCPUs (AMD EPYC, Intel Xeon).", "RPBE single point, with a search for lower electronic states, 4 runs (119 to 120 atoms): 100 to 211 s each on 16 vCPUs (AMD EPYC, Intel Xeon).", "HSE06-D3(BJ) single point, with a search for lower electronic states, 2 runs (120 atoms): 1,791 to 2,484 s each on 16 vCPUs (Intel Xeon, Intel Xeon Platinum 8488C).", "a run of the DFT code that needed more memory, 2 runs (120 atoms): 2,846 to 3,024 s each on 16 vCPUs (Intel Xeon).", "ωB97M-V single point, with a search for lower electronic states, 4 runs (119 to 120 atoms): 80 to 111 s each on one H100.", "HSE06-D3(BJ) single point, with a search for lower electronic states, 2 runs (119 atoms): 32 to 33 s each on one H100.", "r²SCAN+rVV10 force constants by finite differences in the DFT code, 4 runs (119 to 120 atoms): 936 to 2,380 s each on 16 vCPUs (AMD EPYC, AMD EPYC 9755, Intel Xeon).", "r²SCAN+rVV10 force constants by finite differences in the DFT code, 3 runs (2 to 3 atoms): 25 to 83 s each on 8 vCPUs (AMD EPYC, Intel Xeon)."]}